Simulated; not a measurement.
{"formula": "PbBi2S4", "space_group": "Pnma", "property": "refractive index and optical absorption", "method": {"name": "r²SCAN with spin–orbit coupling, by independent particles, with the shift that would give HSE06's gap without the coupling, and without excitons, local fields or phonons", "program": "dft", "known_error": "In our tests it missed 15 measured gaps of compounds of Tl, Pb or Bi by 0.4 eV on average, mostly too low, and eight refractive indices were 4% too high."}, "notes": ["Each transition is smeared by 0.1 eV, which limits how well an onset is placed.", "The remaining notes are on the crystal's structure and ground state.", "The ground state's band edges weren't searched for again with spin–orbit coupling, so its gap with that may be too wide. The ground state's two gaps alone don't show whether spin–orbit coupling has inverted the bands.", "Without spin–orbit coupling, the gap in r²SCAN+rVV10 of a compound of Pb, Bi or Po can be far wider than the real one, as it is in PbTe and Bi₂Te₃.", "With spin–orbit coupling a gap in r²SCAN+rVV10 is usually too narrow, unless the bands are inverted, so it needn't be nearer the real one than the gap without."], "values": {"refractive_index_at_long_wavelengths": 3.86, "electronic_permittivity": 14.9, "refractive_index_at_589_nm": 4.7, "refractive_index_at_589_nm_by_polarisation": {"along a": 4.46, "along b": 4.79, "along c": 4.85}, "birefringence_at_long_wavelengths": 0.212, "birefringence_at_589_nm": 0.387, "abbe_number": null, "onset_of_direct_absorption_at_1_per_μm_eV": 1.31, "onset_above_band_gap_eV": 0.22, "onset_of_direct_absorption_at_10_per_μm_eV": 1.7, "direct_absorption_at_589_nm_per_μm": 24, "efficiency_of_an_ideal_solar_cell_0.5_μm_thick_by_direct_absorption_percent": 26.6}, "structure": {"cell": {"a": 11.846, "b": 4.062, "c": 14.552}, "sites": [["Pb", "4c", 0.2426, 0.25, 0.1532], ["Bi", "4c", 0.0699, 0.25, 0.8924], ["Bi", "4c", 0.0943, 0.25, 0.3978], ["S", "4c", 0.0146, 0.25, 0.2139], ["S", "4c", 0.0587, 0.25, 0.5904], ["S", "4c", 0.2653, 0.25, 0.8006], ["S", "4c", 0.3433, 0.25, 0.5148]], "relaxed_in": "r²SCAN+rVV10", "starting_structure": "a measured one from the Crystallography Open Database"}, "ground_state": {"method": "r²SCAN+rVV10", "program": "dft", "energy_above_hull_meV_per_atom": 0, "magnetic_order": "none"}, "notes_on_the_results": {"notes": ["Every transition is moved up by 0.27 eV, which without the coupling would make the least direct gap 1.64 eV, as in HSE06. The coupling narrows r²SCAN's least direct gap by 0.43 eV, to 0.94 eV, which the shift makes 1.21 eV. It narrows r²SCAN's band gap by 0.44 eV, and the same change turns the 1.53 eV in HSE06 into 1.09 eV.", "The polarisations' onsets lie close together: their spread, from where one reaches 1 per μm to where all do, is 0.08 eV.", "Up to 8 eV, the mean ε₂, smoothed by 0.1 eV, has a peak of 22 at 2.9 eV.", "Light of 589 nm lies above the direct gap, so the index there is the real part of a complex one, which we haven't tested and which can change fast with the wavelength. The mean index doesn't rise from 656 nm to 486, where it is 4.82 and 4.71, so it has no Abbe number.", "Sunlight (AM1.5G) offers 44.4 mA/cm² above the band gap of 1.09 eV, of which a film 500 nm thick on a mirror, with no reflection at its front, absorbs 36.5 by direct transitions. With only the radiative loss of a perfect absorber with that gap, a film's efficiency would be 26.6%.", "Without the coupling, by the same functional and shift, absorption would reach 1 per μm at 1.92 eV, which is 0.39 eV above its band gap of 1.53 eV; the spread between polarisations would be 0.21 eV; at 589 nm the absorption would be 3.3 per μm and the index 4.53; a film's efficiency would be 20.1%.", "The remaining notes are on the crystal's structure and ground state.", "An estimate puts this formula's other structure higher. It rests on a stored DFT result in the DFT code's r²SCAN, shifted by a fit to the scale of the DFT code's r²SCAN+rVV10. Only the shift depends on a structure that a learned potential relaxed."]}, "run_times": {"this_property": ["r²SCAN single point (28 atoms, 12 k-points): 19 s on 4 vCPUs (AMD EPYC).", "r²SCAN single point (28 atoms, 56 k-points): 13 s on 16 vCPUs (AMD EPYC).", "r²SCAN single point with band energies, 3 runs (28 atoms, 12 k-points): from 14 s (bands at 23 k-points) to 23 s (bands at 46 k-points) on 16 vCPUs (AMD EPYC), summing to 52 s.", "HSE06 single point with band energies (28 atoms, 12 k-points, bands at 9 k-points): 77 s on 32 vCPUs (Intel Xeon).", "r²SCAN+SOC single point with band energies (28 atoms, 12 k-points, with a search for the band edges over many further k-points): 57 s on 16 vCPUs (AMD EPYC).", "r²SCAN+SOC single point with independent-particle optics (28 atoms, 48 k-points, 384-point k-mesh for the optics, 526 bands): 15 min on 16 vCPUs (AMD EPYC).", "r²SCAN single point with independent-particle optics (28 atoms, 48 k-points, 384-point k-mesh for the optics, 263 bands): 2.3 min on 16 vCPUs (AMD EPYC).", "r²SCAN single point with independent-particle optics (28 atoms, 24 k-points, 263 bands, k·p interpolation between the k-points): 2.5 min on 4 vCPUs (AMD EPYC).", "Together these used 5.9 vCPU-hours."]}}